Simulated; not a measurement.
{"formula": "LiCaIrH6", "space_group": "F-43m", "property": "Bader charges", "method": {"name": "r²SCAN, with Bader's analysis of the density", "program": "our DFT code", "known_error": "In our tests on over 100 crystals, our DFT code's and VASP's mean charges of an element differed by 0.01 e in the median, and by about 0.3 e at most, in perchlorates, where our DFT code's match a calculation with all the electrons."}, "notes": ["A Bader charge is not an oxidation state: in a salt it's usually smaller, and in an alloy it also counts how the atoms share the space.", "Our own script averages the atoms' charges, and gives any maximum of the density on a bond between two like atoms of a non-metal or metalloid to those atoms.", "The values leave out spin–orbit coupling.", "The remaining notes are on the crystal's structure and ground state.", "The gap in r²SCAN is typically 20 to 30% too narrow, by our tests.", "With spin–orbit coupling a gap in r²SCAN is usually too narrow, so it needn't be nearer the real one than the gap without."], "values": {"mean_charges_e": {"Li": 0.91, "Ca": 1.52, "Ir": -0.13, "H": -0.38}, "mean_basin_volumes_Å3": {"Li": 4.0, "Ca": 12.6, "Ir": 20.4, "H": 8.1}}, "structure": {"cell": {"a": 7.002}, "sites": [["Li", "4a", 0, 0, 0], ["Ca", "4b", 0.5, 0.5, 0.5], ["Ir", "4c", 0.25, 0.25, 0.25], ["H", "24g", 0.0125, 0.25, 0.25]], "relaxed_in": "r²SCAN", "starting_structure": "a calculated one, made by putting other elements into a structure from the Materials Project or the Crystallography Open Database and relaxing it with the learned potential PET-OMat"}, "ground_state": {"method": "r²SCAN", "program": "our DFT code", "energy_above_hull_meV_per_atom": 0, "magnetic_order": "none"}, "run_times": {"this_property": ["Our DFT code, r²SCAN single point with Bader charges (9 atoms, 432 k-points): 4 s on 4 vCPUs (AMD EPYC)."]}}